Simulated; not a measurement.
{"formula": "CeSi", "space_group": "Pnma", "property": "relaxed structure and ground state", "method": {"name": "revPBE+D3", "program": "dft", "in_general": "The crystal is relaxed with density functional theory in a plane-wave PAW code, using revPBE+D3, with spin. That is revPBE, a GGA functional, with the D3(BJ) correction for dispersion forces. DFT starts from a learned potential's guess (PET-MAD or PET-OMat) where that lies near the starting structure, and from the starting structure too where the guess goes far. A few collinear magnetic orders are tried wherever a moment survives, and the relaxation keeps the starting symmetry unless such an order lowers it. All this is at 0 K, for perfectly ordered crystals, without zero-point energy, spin–orbit coupling or a Hubbard U."}, "notes": ["Ce's 4f electrons are in the valence. Functionals often place such levels poorly, and we haven't tested revPBE+D3 on them."], "caution": "Some of these results are doubtful; see the notes after them.", "values": {"volume_Å3_per_atom": 21.96, "density_g_per_cm3": 6.36, "formation_energy_eV_per_atom": -0.656, "band_gap_eV": 0.0, "magnetic_order": "ferromagnetic", "net_spin_moment_μB_per_formula_unit": 0.67, "largest_atomic_spin_moment_μB": 0.52}, "structure": {"cell": {"a": 8.061, "b": 3.798, "c": 5.738}, "sites": [["Ce", "4c", 0.1803, 0.25, 0.1131], ["Si", "4c", 0.0352, 0.25, 0.6231]], "relaxed_in": "revPBE+D3", "starting_structure": "a measured one from the Crystallography Open Database", "before_relaxation": {"space_group": "Pnma", "cell": {"a": 8.3, "b": 3.955, "c": 5.952}, "sites": [["Ce", "4c", 0.1794, 0.25, 0.113], ["Si", "4c", 0.0336, 0.25, 0.6205]]}}, "measured": ["Measured at an unlisted temperature: a = 8.300 Å, b = 3.955 Å and c = 5.952 Å (Schobinger-Papamantellos and Buschow, Journal of Magnetism and Magnetic Materials 130, 242, 1994; COD 1528027). The relaxed volume is 10.1% smaller. In the measured cell, the relaxed fractional coordinates put every atom within 0.02 Å of its measured place."], "notes_on_the_results": {"notes": ["Relaxed CeSi: space group Pnma, 8 atoms in the primitive cell, 21.96 Å³ per atom, 6.36 g/cm³", "Neighbours: Ce has 7 Si at 2.98 to 3.17 Å and 8 Ce (4 at 3.62, 2 at 3.71 and 2 at 3.80 Å). Si has 2 Si at 2.43 Å (103° apart) and 7 Ce at 2.98 to 3.17 Å.", "Formation energy: −0.656 eV per atom, from fcc Ce (space group Fm-3m) and Si (space group Fd-3m).", "Magnetism: undecided, since the lowest states are too close to rank with confidence. One has opposed spins and no net moment, and the results here are for another, which is ferromagnetic, with a net moment of 0.67 μB per formula unit (μ₀M = 0.178 T). The moments within atomic spheres, whose radii are about 0.4 of each atom's shortest bond and so grow with it, are Ce 0.52 μB. DFT often gives a metal weak moments that the real one lacks, so these may not be real.", "This is the lowest state found from 14 collinear starts. On the structure relaxed from parallel spins, rougher runs with fewer k-points give the states these energies in meV per Ce, by the share of Ce–Ce pairs that are opposed: parallel, 0; half at 3.62 Å, none at 3.71 Å and half at 4.33 Å, +3.1; half at 3.62 Å, half at 3.71 Å and none at 4.33 Å (0.3 μB on Ce), +5.4; none at 3.62 Å, all at 3.71 Å and all at 4.33 Å (0.3 μB on Ce), +5.5. With the full k-points, and relaxed only where that promised a gain, the best other state lies 2.5 meV per Ce higher. The list leaves out further states, from +5.9 up.", "Band gap (revPBE+D3): none, so it is a metal. The density of states at the Fermi level, averaged over about 0.1 eV, is 2.57 per eV per atom. Its spin polarisation is 49%, in favour of the majority spin."]}, "run_times": {"this_calculation": ["revPBE+D3 single point, 12 runs (8 atoms): from 4 s (200 k-points, light settings) to 1.9 min (480 k-points, spin-polarised) on 4 vCPUs, summing to 8.6 min.", "revPBE+D3 single point, 10 runs (spin-polarised): from 10 s (16 atoms, 90 k-points, light settings) to 2.7 min (16 atoms, 240 k-points) on 16 vCPUs, summing to 8.2 min.", "revPBE+D3 relaxation (8 atoms, 210 k-points, spin-polarised, 7 steps): 47 s on 16 vCPUs (Intel Xeon).", "revPBE+D3 single point with band energies (8 atoms, 480 k-points, bands at 212 k-points, spin-polarised): 49 s on 16 vCPUs (Intel Xeon).", "s-dftd3, D3 dispersion energies at several volumes (8 atoms): 1 s on 4 vCPUs (Intel Xeon).", "Together these used 3.2 vCPU-hours."]}}